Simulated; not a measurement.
{"formula": "GaAlAs2", "space_group": "P-4m2", "property": "point defect", "of": {"defect": "As on Al's site"}, "method": {"name": "HSE06 supercell at one k-point, with the atoms relaxed from where r²SCAN left them after a search in PBEsol, and corrected for its size, with r²SCAN's changes of energy in a larger supercell of 96 atoms", "program": "VASP 6.6.1, with our DFT code for the band gap and the permittivities, and pydefect 0.10.1 for the correction", "known_error": "This sort of defect wasn't checked systematically, but donors' levels deeper than 0.1 eV were 0.3 eV from measured ones on average, and anion vacancies' 0.5 eV; those tests had no larger supercell and no relaxation in the hybrid."}, "notes": ["Charges from +2 to −4 were calculated, in a supercell of 48 atoms whose images lie 10.6 Å apart. There, at one mean-value k-point, away from Γ, VASP relaxed 22 defect structures with PBEsol, and then, with r²SCAN, the best at each charge that the defect held. A relaxation stops, often at its first step in the second functional, once it is predicted to gain under 4 meV more in the first or 8 meV in the second, and that gain is counted. One that runs out of steps may have up to 50 meV left. The size correction (after Kumagai and Oba) uses a static permittivity of 11.7 to 11.8 by axis.", "Only the nearest neighbours are listed, so longer bonds may be left out.", "The remaining notes are on the crystal's structure and ground state.", "The gap in r²SCAN is typically 20 to 30% too narrow, by our tests."], "caution": "Some of these results are doubtful; see the notes after them.", "structure": {"cell": {"a": 4.013, "c": 5.668}, "sites": [["Ga", "1a", 0, 0, 0], ["Al", "1c", 0.5, 0.5, 0.5], ["As", "2g", 0, 0.5, 0.2507]], "relaxed_in": "r²SCAN", "starting_structure": "an ordered model of a disordered alloy, made by putting other elements into a structure from the Materials Project or the Crystallography Open Database and relaxing it with the learned potential PET-OMat"}, "values": {"host_band_gap_eV": 1.84, "stable_charges": [2, 1, 0], "transition_levels": [{"charges": "+2/+1", "above_valence_band_eV": 0.64, "below_conduction_band_eV": 1.2}, {"charges": "+1/0", "above_valence_band_eV": 1.05, "below_conduction_band_eV": 0.79}], "capture_of_a_carrier": {"charge_before": 0, "captures": "hole", "zero_phonon_line_eV": 1.05, "relaxation_energy_eV": 0.15, "mean_phonon_energy_meV": 28, "huang_rhys_factor": 5.2, "classical_barrier_to_nonradiative_capture_eV": 1.41, "emission_peak_if_radiative_eV": 0.91, "emission_width_at_300_K_eV": 0.21}}, "ground_state": {"method": "r²SCAN", "program": "our DFT code", "energy_above_hull_meV_per_atom": 4, "magnetic_order": "none"}, "notes_on_the_results": {"notes": ["VASP then relaxed the perfect cell and seven of the defect's structures in HSE06, on the same lattice. The perfect cell's atoms hardly moved. The valence-band top is the perfect cell's highest level, moved by r²SCAN's step from its k-point to the true top, and the gap of 1.8 eV is HSE06's by our DFT code.", "With r²SCAN, VASP also relaxed the states that are stable or nearly so in a larger supercell, of 96 atoms whose images lie 13.9 Å apart, and corrected them likewise. That changed their energies by −0.01 eV at +2, −0.01 eV at +1, −0.02 eV at 0 and 0.00 eV at −1. HSE06 wasn't run in that cell, and its energies at those charges are given the same changes.", "As the Fermi level rises through the gap, the defect's charge goes from +2 to +1, then 0. (+2/+1) lies 0.64 eV above the valence-band top and 1.20 eV below the conduction-band bottom. (+1/0) lies 1.05 eV above the valence-band top and 0.79 eV below the conduction-band bottom. No negative state was found to be stable in the gap (though the crossing (0/−1) lies only 0.20 eV inside the conduction band).", "Counting from the valence-band top, the study from r²SCAN's energies, in the same gap, has (+2/+1) at 0.50 eV; (+1/0) at 0.96 eV.", "At a charge of +2, it has 4 As at 2.47 Å, where Al had 4 As at 2.45 Å. At a charge of +1, with one unpaired electron and 82% of the atoms' spin on five As, it has 4 As at 2.54 Å, where Al had 4 As at 2.45 Å. At a charge of 0, it has 4 As at 2.56 to 2.60 Å, where Al had 4 As at 2.45 Å.", "At a charge of −2 it can rearrange, but the best such structure that was found misses being stable by 0.50 eV where it comes nearest: it has 3 As at 2.60 Å and 1 Al at 2.72 Å, where Al had 4 As at 2.45 Å, and lies 1.0 Å off the site.", "The defect's own relaxation in HSE06 gained 0.01 eV at +2, 0.00 eV at +1, 0.00 eV at 0, 0.02 eV at −1, 0.01 eV at −2, 0.02 eV at −3 and 0.01 eV at −4.", "At a charge of 0 the defect can capture a hole from the valence-band top, which frees 1.05 eV. The atoms then move, by 1.7 amu^½ Å in mass-weighted distance, and give 0.15 eV to phonons, so the emission peaks at 0.91 eV. Of that relaxation, 0.03 eV is the correction for the cell's size, mostly for the ions' polarisation beyond it. The motion and its forces are only those within the cell. By the forces that set off that motion, the phonons' mean energy is 28 meV, and so the Huang–Rhys factor is 5.2. That makes the band 0.15 eV wide at half its height in the cold, and 0.21 eV at 300 K. The two states' parabolas cross 1.4 eV up, which is the classical barrier to capture without light. Any error in HSE06's gap passes into these energies. Stiff modes rule the phonons' mean energy, so the Huang–Rhys factor is a lower bound. In our one test, HSE06 put the emission of C in GaN 0.6 eV too low.", "Another form of this crystal is 1 meV per atom lower, so this one may be unstable to a distortion that this supercell can't hold."]}, "run_times": {"this_property": ["Our DFT code, r²SCAN single point (4 atoms, 96 k-points): 5 s on 4 vCPUs (AMD EPYC).", "Our DFT code, HSE06 single point with band energies (4 atoms, 245 k-points, bands at 2 k-points): 21 s on 16 vCPUs (AMD EPYC).", "Our DFT code, r²SCAN single point with band energies (4 atoms, 245 k-points, bands at 4 k-points): 5 s on 4 vCPUs (AMD EPYC).", "Our DFT code, r²SCAN DFPT Γ-point phonons, permittivity and Born charges with their ground state (4 atoms, 150 k-points, 968-point k-mesh for the density and further k-points of its own for the field's response): 52 s on 4 vCPUs (AMD EPYC).", "pydefect, finite-size charge corrections, 35 runs: 2 to 3 s each on 4 vCPUs, summing to 79 s.", "Its runs, timed or not, include those on the perfect crystal, and the semilocal search for the defect's structures."]}}